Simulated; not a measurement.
{"formula": "C18H17BrOTi", "space_group": "P-1", "property": "spin–orbit splittings at the band edges", "method": {"name": "r²SCAN with spin–orbit coupling", "program": "dft", "known_error": "In our tests on 11 semiconductors with no atom heavier than tellurium, r²SCAN's split-off energies were typically 5% under the measured ones (in Carrier and Wei, arXiv:cond-mat/0403409), while its gaps are usually too narrow, and its spin splittings have had only one test against measurement (Sakano et al., arXiv:1205.3005)."}, "notes": ["The bands, and so the gap, were made self-consistent with spin–orbit coupling, with no atom moved.", "The crystal has an inversion, which with time reversal keeps every level twofold, so no band's spins are split.", "Coordinates of k are in the reciprocal axes of the conventional cell.", "The remaining notes are on the crystal's structure and ground state.", "In a crystal of molecules, the gap in r²SCAN+rVV10 was typically 35 to 45% narrower than by G₀W₀ in our tests."], "values": {"r²SCAN_gap_without_the_coupling_eV": 2.51, "r²SCAN_gap_with_the_coupling_eV": 2.5, "valence_top_at": "zone-boundary point k = (0.5, 0, 0)", "conduction_bottom_at": "zone-boundary point k = (0, 0.5, 0.5)", "valence_spin_splitting_meV": 0, "valence_spin_splitting_coefficient_α_eV_Å": 0, "conduction_spin_splitting_meV": 0, "conduction_spin_splitting_coefficient_α_eV_Å": 0}, "structure": {"cell": {"a": 7.611, "b": 9.703, "c": 10.986, "alpha": 80.65, "beta": 68.13, "gamma": 89.34}, "sites": [["Ti", "2i", 0.0864, 0.2146, 0.1533], ["H", "2i", -0.0272, 0.6107, 0.3425], ["H", "2i", 0.0202, 0.3276, 0.8938], ["H", "2i", 0.1681, 0.0599, 0.7354], ["H", "2i", 0.1875, 0.8906, 0.5644], ["H", "2i", 0.1699, 0.1755, 0.41], ["H", "2i", 0.1418, 0.7756, 0.4161], ["H", "2i", 0.1911, 0.5127, 0.9739], ["H", "2i", 0.1901, 0.0824, 0.9091], ["H", "2i", 0.1963, 0.9118, 0.1196], ["H", "2i", 0.3624, 0.2711, 0.5924], ["H", "2i", 0.407, 0.0616, 0.2099], ["H", "2i", 0.3874, 0.4898, 0.657], ["H", "2i", 0.424, 0.7491, 0.5395], ["H", "2i", 0.4707, 0.3834, 0.0365], ["H", "2i", 0.4748, 0.1238, 0.9887], ["H", "2i", 0.4487, 0.3493, 0.264], ["H", "2i", 0.5154, 0.1386, 0.6154], ["C", "2i", 0.0481, 0.0146, 0.7239], ["C", "2i", 0.0586, 0.9246, 0.6329], ["C", "2i", 0.1068, 0.375, 0.2487], ["C", "2i", 0.1131, 0.5899, 0.3428], ["C", "2i", 0.1287, 0.114, 0.3505], ["C", "2i", 0.1394, 0.3087, 0.9235], ["C", "2i", 0.1438, 0.9714, 0.1999], ["C", "2i", 0.1997, 0.4693, 0.2984], ["C", "2i", 0.2277, 0.4054, 0.9672], ["C", "2i", 0.2072, 0.6808, 0.3852], ["C", "2i", 0.2275, 0.1796, 0.9315], ["C", "2i", 0.2542, 0.051, 0.2459], ["C", "2i", 0.3768, 0.2002, 0.9751], ["C", "2i", 0.3744, 0.3379, 0.0008], ["C", "2i", 0.3797, 0.4414, 0.2997], ["C", "2i", 0.3882, 0.6538, 0.3864], ["C", "2i", 0.4718, 0.5323, 0.3443], ["C", "2i", 0.5104, 0.2462, 0.5685], ["O", "2i", 0.0571, 0.6165, 0.7486], ["Br", "2i", 0.2575, 0.8073, 0.8657]], "relaxed_in": "r²SCAN+rVV10", "starting_structure": "a measured one from the Crystallography Open Database"}, "ground_state": {"method": "r²SCAN+rVV10", "program": "dft", "energy_above_hull_meV_per_atom": 202, "magnetic_order": "none"}, "notes_on_the_results": {"notes": ["Without the coupling, neither edge is a threefold level that lies clear of the other bands, so no split-off energy is given.", "The remaining notes are on the crystal's structure and ground state.", "Its volume ends 6% smaller than in the measured structure from which it began. The calculation leaves out thermal and zero-point expansion."]}, "run_times": {"this_property": ["r²SCAN single point, 2 runs (76 atoms): 11 s (18 k-points) and 23 s (60 k-points) on 16 vCPUs (Intel Xeon).", "r²SCAN single point with band energies, 2 runs (76 atoms, 18 k-points): 47 s (bands at 96 k-points) and 49 s (bands at 51 k-points) on 16 vCPUs (Intel Xeon).", "r²SCAN+SOC single point with band energies (76 atoms, 18 k-points, with a search for the band edges over many further k-points): 38 s on 16 vCPUs (Intel Xeon).", "Together these used 45 vCPU-minutes."]}}